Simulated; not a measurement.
{"formula": "Zn4Se3S", "space_group": "P-43m", "property": "surface energy and band edges", "of": {"face": "(1 1 0)", "terminations": ["Zn2Se2, with Zn2SeS at 1.98 Å beneath it as cut", "Zn2SeS, with Zn2Se2 at 1.98 Å beneath it as cut"]}, "method": {"name": "r²SCAN on a slab, with HSE06 for the band edges that are marked so", "program": "dft", "known_error": "In our tests on ten faces, ionisation energies were on average 0.4 eV off in HSE06 and 0.8 in r²SCAN, and up to 1.1 and 1.7 too low (MgO), and seven faces' affinities 0.3 and 0.4 eV off on average, and up to 0.9 and 1.2; the surface energy is untested."}, "notes": ["The cut breaks 6.8 Zn–Se (2.45 Å) and 2.3 Zn–S (2.36 Å) bonds per nm², for the two new faces together.", "The slab's two sides differ, so its energy and stress are their means, and any pair of numbers is in the order of the terminations.", "The slab is bare and stoichiometric. A learned potential (PET-OMat) chose its cut and starting positions, from which r²SCAN relaxed it, with its middle held. A reconstruction may have been missed.", "The remaining notes are on the crystal's structure and ground state.", "The gap in r²SCAN is typically 20 to 30% too narrow, by our tests."], "structure": {"cell": {"a": 5.597}, "sites": [["Zn", "4e", 0.2436, 0.2436, 0.2436], ["Se", "3c", 0, 0.5, 0.5], ["S", "1a", 0, 0, 0]], "relaxed_in": "r²SCAN", "starting_structure": "an ordered model of a disordered alloy, made by putting other elements into a structure from the Materials Project or the Crystallography Open Database and relaxing it with the learned potential PET-OMat", "slab": {"atoms": 40, "thickness_A": 19.8, "surface_cell": {"a": 5.6, "b": 7.92, "gamma": 90.0}}}, "values": {"mean_surface_energy_J_per_m2": 0.44, "ionisation_energy_eV": [6.06, 5.98], "electron_affinity_eV": [4.05, 3.97], "ionisation_energy_hse06_eV": [6.43, 6.34], "electron_affinity_hse06_eV": [3.84, 3.75], "mean_tensile_surface_stress_averaged_over_directions_N_per_m": 0.3, "outer_atoms_move_out_from_slab_middle_A": [{"Zn": -0.5, "Se": 0.18}, {"Se": 0.19, "Zn": -0.44, "S": 0.04}]}, "ground_state": {"method": "r²SCAN", "program": "dft", "energy_above_hull_meV_per_atom": 7, "magnetic_order": "none"}, "run_times": {"this_property": ["The learned potential PET-OMat, first guess at the structure, which DFT may not use (8 atoms): 8 s on 4 vCPUs (Intel Xeon).", "The learned potential PET-OMat, screening and relaxations of candidate slabs, 4 runs (at most 128 atoms): from 48 s (1 face) to 3.2 min (9 faces) on 16 vCPUs (AMD EPYC), summing to 6.8 min.", "r²SCAN single point, 11 runs: from 19 s (32 atoms, 16 k-points, cell with vacuum) to 7.8 min (96 atoms, 28 k-points, cell with vacuum) on 16 vCPUs (AMD EPYC), summing to 27 min.", "r²SCAN single point, 9 runs: from 6 s (8 atoms, 80 k-points) to 2.8 min (8 atoms, 1,218 k-points) on 4 vCPUs (AMD EPYC), summing to 5.4 min.", "r²SCAN relaxation in a fixed cell, 4 runs (9 k-points, cell with vacuum): from 16 s (24 atoms, 3 steps) to 24 s (40 atoms, 4 steps) on 16 vCPUs (AMD EPYC), summing to 75 s.", "r²SCAN single point with band energies, 2 runs (cell with vacuum): 43 s (32 atoms, 16 k-points, bands at 24 k-points) and 54 s (40 atoms, 12 k-points, bands at 22 k-points) on 16 vCPUs (AMD EPYC).", "r²SCAN single point with band energies (8 atoms, 54 k-points, bands at 1 k-point): 7 s on 4 vCPUs (AMD EPYC).", "HSE06 single point (8 atoms, 54 k-points): 11 s on 16 vCPUs (AMD EPYC).", "HSE06 single point, 2 runs (24 atoms, cell with vacuum): 4.4 min (9 k-points) and 4.6 min (6 k-points) on 16 vCPUs (AMD EPYC).", "Together these used 13 vCPU-hours.", "These runs were for 5 cuts of its faces together."]}}